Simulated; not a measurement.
{"formula": "Ta3Sb", "space_group": "Pm-3n", "property": "surface energy and work function", "of": {"face": "(1 1 0)", "termination": "half a plane of Sb, with Ta at 0.93 Å beneath it as cut"}, "method": {"name": "r²SCAN on a slab", "program": "dft", "known_error": "In our r²SCAN tests, work functions were 0.2 eV too low on average and up to 0.7 (37 faces of 16 crystals), and five elements' mean surface energies within 21% of measurement; compounds' are untested."}, "notes": ["The surface stress is rough: in our test on one face of a metal, it went from 0.8 to 1.9 N/m with the mesh and the thickness.", "The cut leaves half of one plane on each side, and a face that ends in a whole plane can have very different values.", "The slab is bare and stoichiometric. A learned potential (PET-OMat) chose its cut and starting positions, from which r²SCAN relaxed it. A reconstruction may have been missed, and no other thickness was tried.", "The values leave out spin–orbit coupling."], "values": {"surface_energy_J_per_m2": 2.08, "work_function_eV": 4.26, "tensile_surface_stress_averaged_over_directions_N_per_m": 3.0, "outer_atoms_move_out_from_slab_middle_A": {"Sb": -0.02}}, "structure": {"cell": {"a": 5.27}, "sites": [["Ta", "6c", 0.25, 0, 0.5], ["Sb", "2a", 0, 0, 0]], "relaxed_in": "r²SCAN", "starting_structure": "a measured one from the Crystallography Open Database", "slab": {"atoms": 24, "thickness_A": 11.2, "surface_cell": {"a": 5.27, "b": 7.45, "gamma": 90.0}}}, "ground_state": {"method": "r²SCAN", "program": "dft", "energy_above_hull_meV_per_atom": 0, "magnetic_order": "none"}, "notes_on_the_results": {"notes": ["The cut breaks 30.6 Ta–Sb (2.95 Å) and 25.5 Ta–Ta (2.63 to 3.23 Å) bonds per nm², for the two new faces together.", "Another cut of this face gives 2.08 J/m², as the mean of its two sides."]}, "run_times": {"this_property": ["The learned potential PET-OMat, first guess at the structure, which DFT may not use (8 atoms): 8 s on 4 vCPUs (AMD EPYC).", "The learned potential PET-OMat, screening and relaxations of candidate slabs, 3 runs (at most 112 atoms): from 52 s (1 face) to 1.9 min (8 faces) on 16 vCPUs, summing to 3.9 min.", "r²SCAN relaxation in a fixed cell, 5 runs (cell with vacuum): from 31 s (24 atoms, 35 k-points, 6 steps) to 1.9 min (40 atoms, 20 k-points, 7 steps) on 16 vCPUs, summing to 4.7 min.", "r²SCAN single point (40 atoms, 48 k-points, cell with vacuum): 4 s on one H100 GPU.", "r²SCAN single point, 4 runs: from 22 s (8 atoms, 1,573 k-points) to 2.0 min (8 atoms, 1,488 k-points) on 4 vCPUs, summing to 3.9 min.", "r²SCAN single point, 4 runs (cell with vacuum): from 32 s (24 atoms, 88 k-points) to 55 s (48 atoms, 64 k-points) on 16 vCPUs (AMD EPYC), summing to 2.9 min.", "Together these used 3.3 vCPU-hours and 4 s of an H100.", "These runs were for 5 cuts of its faces together."]}}